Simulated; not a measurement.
{"material": "amorphous SiO₂/largely crystalline HfO₂ with an oxide layer of 75% Ac and 25% Mg", "family": "dipole layers between amorphous silica and largely crystalline hafnia", "design": {"dopant": "Mg", "codopant": "Ac", "share": 75}, "added_cations_1e14_per_cm2": {"Ac": 5.44, "Mg": 1.81}, "method": "Learned potentials made this structure. NEP89 quenched the two films, and PET-MAD relaxed them, and then, with every mass set to 25 u, melted the middle of the stack at 5000 K, held it at 3200 K for 4.5 ps, cooled it to 1400 K in 9 ps and then to 100 K, and relaxed it. r²SCAN at 500 eV (PAW, Γ point, dipole correction) then relaxed it for up to 12 steps, towards 0.12 eV/Å. Atoms tagged 0 stayed where the potentials put them, and those tagged 2 moved as one body. The undoped stacks' and crystalline oxides' values were calculated beforehand in the DFT code, with the same PAW files. A threshold shift is the vacuum step of a blank, which is the same stack with a layer of HfO₂, less this stack's.", "check_against_measurements": "This method missed its check: for six elements, differences between mean shifts were 0.32 V off, where 0.25 was allowed and predicting no change gives 0.44. That supports a large change's direction, and not its size. The other quantities are unchecked. No measured shift was compared for Ac.", "limits": "There is no silicon channel, gate metal or fixed charge, and the layer was put at the interface by hand. The potentials have no explicit long-range electrostatics. PET-MAD's energies favour large dipoles more than r²SCAN's do, so it probably exaggerates differences between layers. The slab's free faces can set its gap. The melt's height is fixed by an assumed volume for each oxide, which the added thickness mostly repeats.", "note": "This is one small glass. Its step scatters from glass to glass by 0.6 to 1.2 V, depending on the layer, so only the mean of many is a prediction. A state's shares are as the DFT code divides it among the atoms, and another division would give other shares.", "zero_of_the_shifts": "The blank only adds HfO₂ to HfO₂, which should shift nothing, yet its vacuum step lies 0.26 ± 0.05 V from that of the stack with no layer, for an unknown cause. So the zero of these shifts is unsure by about that much, and those from the blank were mostly more negative than the measured ones.", "threshold_shift_of_all_cells_V": {"mean": -0.437, "standard_error": 0.076, "cells": 127, "mean_from_the_stack_with_no_layer": -0.168}, "r2SCAN": {"vacuum_step_hafnia_less_silica_eV": -0.19, "slab_gap_eV": 3.848, "highest_filled_state_shares": {"O": 0.95, "Si": 0.0, "Hf": 0.04, "Ac": 0.01, "Mg": 0.0}, "lowest_empty_state_shares": {"O": 0.66, "Si": 0.28, "Hf": 0.01, "Ac": 0.04, "Mg": 0.0}, "threshold_shift_V": -0.9, "largest_force_left_eV_per_angstrom": 2.14, "dopants": {"Ac": {"effective_coordination_number": 5.76, "oxygen_bond_angstrom": 2.523, "share_of_its_oxygens_on_Si": 0.48, "share_of_its_oxygens_on_Hf": 0.59}, "Mg": {"effective_coordination_number": 4.47, "oxygen_bond_angstrom": 2.015, "share_of_its_oxygens_on_Si": 0.11, "share_of_its_oxygens_on_Hf": 0.89}}, "Si_O_Si_bridges": 41, "oxygens_on_one_Si": 14, "O_O_bonds": 0}, "structure_from_the_learned_potentials": {"cell_angstrom": [10.5, 10.5, 29.0], "elements": "O O O Si O O Si Si O O O O O O Si O O Si Si O O O Si O O Si Si Si Si O O O Si Si O O O O O O O O O Si O Si O O O O O O Si Si Si O Si O Si O Si O O Si O Si Si O O O O O O O Hf Hf O O O Hf O O O Hf O Hf Hf O O O O Hf O Hf O O Hf O Hf O Hf O O Hf O Hf O O O O O O Hf O O O O Hf Hf Hf O O O O O Hf O Hf O O O Hf Hf Hf O O Hf O Hf O O O O O O Ac Mg Ac O O O Mg Ac Ac O O O O Ac O O Ac O", "tags": "0101010001001100011110011111000000101000011100110011001110000000111100112121111221111222211111112111122221221222211122112221111212112112212211211111111111111111111", "positions_angstrom": [[1.491, 1.993, 8.672], [3.419, 4.556, 13.461], [9.067, 2.102, 5.166], [3.958, 8.534, 14.256], [9.126, 8.83, 7.324], [10.308, 8.588, 13.438], [10.117, 4.784, 8.048], [3.852, 3.66, 6.335], [1.049, 8.034, 7.391], [5.373, 8.42, 9.942], [8.272, 7.332, 5.324], [5.706, 0.946, 7.893], [7.242, 2.075, 9.647], [0.342, 10.124, 8.946], [5.2, 6.271, 6.95], [8.322, 10.027, 5.129], [3.523, 3.583, 7.896], [0.713, 0.968, 9.786], [0.097, 7.084, 13.099], [4.216, 6.376, 11.995], [1.644, 0.877, 11.059], [2.605, 4.09, 5.423], [10.39, 8.672, 8.327], [6.259, 5.254, 13.017], [10.253, 4.516, 9.622], [7.139, 2.37, 11.244], [6.592, 9.225, 10.734], [9.801, 3.406, 10.757], [1.323, 4.971, 5.798], [8.034, 4.657, 5.52], [4.728, 7.453, 5.944], [4.507, 6.543, 8.397], [7.152, 0.854, 8.644], [3.943, 8.838, 6.24], [2.89, 7.763, 10.22], [4.949, 4.838, 6.246], [0.073, 3.565, 12.141], [9.481, 3.463, 7.344], [6.614, 1.457, 5.448], [8.233, 0.871, 7.426], [0.058, 4.29, 5.058], [7.293, 10.027, 9.508], [6.062, 10.066, 11.974], [4.051, 7.999, 9.11], [1.112, 4.947, 7.426], [1.286, 8.006, 5.778], [9.904, 1.909, 10.119], [2.809, 3.727, 10.426], [4.82, 10.1, 5.813], [6.773, 6.34, 7.211], [8.209, 3.687, 11.191], [9.923, 7.758, 9.616], [9.26, 3.594, 5.727], [5.319, 1.043, 6.303], [2.5, 3.159, 9.024], [3.288, 8.684, 12.789], [4.769, 5.498, 13.673], [9.29, 6.03, 7.409], [9.034, 8.709, 5.7], [0.013, 8.662, 5.05], [8.076, 6.075, 6.327], [2.578, 8.879, 5.39], [1.52, 6.485, 5.301], [8.101, 0.973, 5.803], [3.021, 8.726, 15.577], [2.958, 7.394, 11.836], [8.778, 7.13, 10.64], [7.805, 6.069, 9.977], [3.565, 8.89, 7.819], [4.25, 2.17, 5.907], [7.781, 8.269, 11.263], [7.802, 1.523, 12.444], [6.949, 5.414, 23.244], [8.058, 1.306, 18.161], [4.236, 5.651, 23.343], [3.937, 5.341, 19.589], [1.948, 3.927, 19.798], [7.314, 8.767, 19.068], [5.672, 2.926, 11.466], [4.353, 1.748, 23.383], [8.26, 0.3, 23.385], [5.352, 6.853, 19.406], [8.49, 6.371, 18.275], [9.795, 1.216, 19.323], [5.063, 9.721, 14.531], [7.018, 7.342, 22.557], [1.454, 3.607, 21.774], [5.315, 7.364, 23.776], [0.034, 3.532, 23.363], [9.172, 8.454, 16.488], [0.534, 0.051, 15.93], [4.88, 2.809, 15.891], [6.017, 3.669, 17.378], [4.339, 10.063, 16.586], [8.436, 1.282, 20.96], [0.692, 6.062, 17.379], [9.611, 9.122, 23.178], [1.591, 0.482, 19.771], [2.588, 2.196, 18.808], [5.898, 0.376, 19.865], [1.532, 1.713, 16.054], [8.077, 8.1, 23.95], [8.364, 6.224, 21.412], [9.227, 5.151, 22.937], [5.744, 1.998, 21.95], [7.863, 9.878, 17.359], [2.767, 2.158, 22.301], [4.947, 5.438, 21.528], [6.059, 9.026, 16.973], [2.382, 5.064, 22.78], [3.031, 0.04, 23.542], [8.536, 9.055, 21.468], [6.438, 3.92, 21.795], [3.474, 9.495, 21.184], [3.309, 1.572, 14.969], [2.753, 0.615, 17.452], [10.31, 6.811, 23.423], [4.226, 8.978, 23.013], [9.453, 6.503, 16.514], [6.646, 0.428, 13.774], [4.684, 3.699, 23.858], [5.544, 0.059, 23.503], [8.072, 3.338, 22.842], [5.407, 1.206, 17.117], [0.21, 7.485, 19.846], [8.776, 7.601, 19.866], [7.028, 3.713, 19.986], [9.438, 1.843, 22.72], [8.03, 5.434, 15.674], [0.259, 0.394, 23.33], [2.482, 6.438, 20.31], [6.226, 2.264, 18.84], [6.88, 0.158, 21.877], [5.236, 8.913, 19.592], [9.659, 9.858, 18.73], [2.93, 7.392, 23.239], [1.74, 0.262, 21.81], [4.34, 3.043, 19.488], [1.346, 6.869, 22.031], [5.851, 8.812, 21.61], [0.312, 1.96, 21.181], [0.131, 5.164, 21.331], [0.888, 8.838, 22.146], [3.681, 5.711, 17.694], [0.569, 2.189, 18.014], [8.495, 4.273, 13.708], [9.747, 9.614, 14.892], [6.025, 6.193, 17.032], [0.956, 3.202, 14.863], [4.977, 4.778, 15.25], [6.107, 2.177, 14.469], [0.84, 5.634, 19.34], [2.265, 5.212, 15.716], [2.318, 2.576, 12.667], [9.491, 6.466, 12.005], [2.938, 3.156, 17.012], [7.942, 10.414, 15.195], [10.441, 6.135, 14.469], [1.384, 9.024, 18.027], [4.562, 7.01, 14.447], [3.797, 8.973, 18.246], [5.764, 5.144, 10.572], [1.564, 6.786, 12.399]]}, "structure_after_r2SCAN": {"cell_angstrom": [10.5, 10.5, 29.0], "elements": "O O O Si O O Si Si O O O O O O Si O O Si Si O O O Si O O Si Si Si Si O O O Si Si O O O O O O O O O Si O Si O O O O O O Si Si Si O Si O Si O Si O O Si O Si Si O O O O O O O Hf Hf O O O Hf O O O Hf O Hf Hf O O O O Hf O Hf O O Hf O Hf O Hf O O Hf O Hf O O O O O O Hf O O O O Hf Hf Hf O O O O O Hf O Hf O O O Hf Hf Hf O O Hf O Hf O O O O O O Ac Mg Ac O O O Mg Ac Ac O O O O Ac O O Ac O", "tags": "0101010001001100011110011111000000101000011100110011001110000000111100112121111221111222211111112111122221221222211122112221111212112112212211211111111111111111111", "positions_angstrom": [[1.491, 1.993, 8.672], [3.603, 4.459, 13.643], [9.067, 2.102, 5.166], [3.73, 8.676, 14.153], [9.126, 8.83, 7.324], [10.299, 8.821, 13.106], [10.117, 4.784, 8.048], [3.852, 3.66, 6.335], [1.049, 8.034, 7.391], [5.341, 8.382, 9.928], [8.272, 7.332, 5.324], [5.706, 0.946, 7.893], [7.232, 2.029, 9.704], [0.36, 10.125, 8.901], [5.2, 6.271, 6.95], [8.322, 10.027, 5.129], [3.523, 3.583, 7.896], [0.722, 0.946, 9.771], [0.07, 7.294, 12.951], [4.072, 6.35, 11.963], [1.694, 0.856, 11.004], [2.605, 4.09, 5.423], [10.39, 8.672, 8.327], [6.238, 5.515, 12.898], [10.28, 4.491, 9.604], [7.147, 2.421, 11.292], [6.566, 9.206, 10.671], [9.826, 3.357, 10.702], [1.323, 4.971, 5.798], [8.034, 4.657, 5.52], [4.728, 7.453, 5.944], [4.507, 6.543, 8.397], [7.152, 0.854, 8.644], [3.943, 8.838, 6.24], [2.821, 7.772, 10.139], [4.949, 4.838, 6.246], [0.223, 3.516, 11.998], [9.481, 3.463, 7.344], [6.614, 1.457, 5.448], [8.233, 0.871, 7.426], [0.058, 4.29, 5.058], [7.276, 9.974, 9.429], [5.989, 10.099, 11.852], [4.024, 7.99, 9.094], [1.112, 4.947, 7.426], [1.286, 8.006, 5.778], [9.889, 1.856, 10.073], [2.903, 3.731, 10.399], [4.82, 10.1, 5.813], [6.773, 6.34, 7.211], [8.274, 3.67, 11.199], [9.936, 7.784, 9.618], [9.26, 3.594, 5.727], [5.319, 1.043, 6.303], [2.543, 3.11, 9.04], [3.201, 8.787, 12.62], [4.811, 5.649, 13.636], [9.29, 6.03, 7.409], [9.034, 8.709, 5.7], [0.013, 8.662, 5.05], [8.076, 6.075, 6.327], [2.578, 8.879, 5.39], [1.52, 6.485, 5.301], [8.101, 0.973, 5.803], [2.72, 8.963, 15.392], [2.9, 7.433, 11.75], [8.767, 7.126, 10.591], [7.89, 6.037, 9.866], [3.565, 8.89, 7.819], [4.25, 2.17, 5.907], [7.719, 8.224, 11.209], [7.745, 1.578, 12.524], [6.776, 5.847, 22.977], [7.946, 1.696, 17.894], [4.064, 6.084, 23.077], [3.744, 5.737, 19.428], [1.873, 4.301, 19.537], [7.301, 8.883, 18.44], [5.67, 2.962, 11.506], [4.181, 2.182, 23.117], [8.088, 0.733, 23.119], [5.258, 7.298, 19.236], [8.774, 6.557, 18.222], [9.748, 1.637, 19.097], [4.854, 9.81, 14.442], [6.846, 7.775, 22.291], [1.282, 4.04, 21.508], [5.143, 7.797, 23.51], [-0.138, 3.965, 23.096], [9.219, 8.742, 16.265], [-0.21, 0.769, 15.524], [4.588, 3.214, 15.74], [6.17, 3.611, 17.0], [3.927, 10.667, 16.289], [8.248, 1.758, 20.682], [0.839, 6.651, 17.264], [9.439, 9.555, 22.912], [1.394, 0.988, 19.527], [2.649, 2.584, 18.431], [5.896, 0.711, 19.664], [1.067, 2.128, 15.922], [7.905, 8.533, 23.684], [8.192, 6.657, 21.146], [9.055, 5.584, 22.671], [5.572, 2.431, 21.684], [7.931, 10.317, 17.044], [2.595, 2.591, 22.035], [4.775, 5.871, 21.262], [5.853, 10.322, 17.044], [2.21, 5.497, 22.514], [2.859, 0.474, 23.276], [8.364, 9.488, 21.202], [6.266, 4.353, 21.529], [3.177, 9.954, 20.976], [3.032, 1.643, 14.963], [2.152, 0.856, 17.158], [10.138, 7.244, 23.157], [4.054, 9.411, 22.746], [9.579, 6.842, 16.352], [6.422, 0.477, 13.665], [4.512, 4.132, 23.591], [5.372, 0.492, 23.237], [7.9, 3.771, 22.575], [4.322, 1.901, 17.537], [0.08, 7.882, 19.82], [8.686, 7.998, 19.653], [6.812, 4.228, 19.668], [9.266, 2.276, 22.454], [8.244, 5.584, 15.663], [0.087, 0.827, 23.064], [2.272, 6.885, 20.004], [6.123, 2.551, 18.689], [6.708, 0.591, 21.611], [5.337, 9.311, 19.027], [9.559, 10.251, 18.546], [2.758, 7.825, 22.972], [1.568, 0.695, 21.543], [4.265, 3.61, 19.323], [1.174, 7.302, 21.765], [5.679, 9.246, 21.344], [0.108, 2.434, 20.927], [-0.057, 5.561, 21.071], [0.716, 9.271, 21.88], [3.835, 5.951, 17.498], [0.345, 2.715, 17.796], [9.054, 4.404, 13.738], [9.6, 9.812, 14.528], [6.384, 5.967, 17.274], [0.628, 3.668, 14.696], [5.192, 5.114, 15.232], [5.652, 1.987, 14.638], [0.576, 5.96, 19.126], [2.359, 5.809, 15.578], [2.432, 2.567, 12.614], [9.486, 6.517, 11.967], [2.659, 3.62, 16.686], [7.733, 10.346, 14.917], [10.484, 6.519, 14.412], [1.34, 9.225, 18.162], [4.295, 7.15, 14.324], [3.701, 9.431, 17.956], [5.8, 5.211, 10.6], [1.512, 6.85, 12.318]]}, "run_times": ["melt and quench of 2 cells with the learned potential PET-MAD, 64 runs (163 atoms): 2,132 to 4,833 s each on 4 vCPUs (AMD EPYC, Intel Xeon).", "r²SCAN relaxation, 127 runs (163 atoms): 269 to 2,180 s each on 16 vCPUs (AMD EPYC, Intel Xeon).", "HSE06 single point, 4 runs (163 atoms): 701 to 1,604 s each on 16 vCPUs (AMD EPYC, Intel Xeon)."]}